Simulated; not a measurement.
{"formula": "Cu2ZnSnS4", "space_group": "I-42m", "property": "dielectric response", "method": {"name": "r²SCAN perturbation theory, at 0 K", "program": "dft", "known_error": "In our tests against measurements, in r²SCAN, electronic permittivities over 5, in transition metals' compounds, were typically 16% too high (12 crystals), and static ones under 20 in those compounds were 13% off (10, mostly measured at room temperature)."}, "notes": ["In our tests on crystals that have gaps under 1.5 eV and no Pb or Bi, the electronic permittivity was up to 40% off.", "Our six compounds of Cu had electronic permittivities 15 to 38% too high.", "The indices and the reflectance, at normal incidence, hold well below the gap and above the vibrations, and the polarisability is by Clausius and Mossotti's relation. A single permittivity is a mean over directions, and the single index and the reflectance follow from the mean electronic permittivity. The principal indices are listed lowest first, and the birefringence is their spread.", "Tensors have x along a and y in the plane of a and b, and a Born tensor is that of the atom at its site's listed position, with a row for each direction of the field.", "The listed frequencies are harmonic, at Γ and transverse, with each degenerate set given once. Stability away from Γ wasn't calculated.", "The static permittivity is for a cell that keeps its shape, so it leaves out any part from a piezoelectric strain.", "The remaining notes are on the crystal's structure and ground state.", "The ground state's two gaps alone don't show whether spin–orbit coupling has inverted the bands.", "r²SCAN puts Cu's and Ag's filled d levels too high, so such a compound's gap is typically 0.6 to 1.1 eV too narrow, and can close."], "caution": "Some of these results are doubtful; see the notes after them.", "values": {"static_permittivity": 12.0, "electronic_permittivity": 9.41, "ionic_permittivity": 2.62, "refractive_index": 3.07, "principal_refractive_indices": [3.03, 3.03, 3.142], "birefringence": 0.112, "reflectance_below_the_gap": 0.258, "electronic_polarisability_Å3_per_formula_unit": 27.9, "static_permittivity_tensor": [[12.3, 0, 0], [0, 12.3, 0], [0, 0, 11.5]], "electronic_permittivity_tensor": [[9.18, 0, 0], [0, 9.18, 0], [0, 0, 9.87]], "born_charges_e": [{"site": "Cu", "mean": 0.82, "tensor": [[0.88, 0.32, 0], [-0.32, 0.88, 0], [0, 0, 0.69]]}, {"site": "Zn", "mean": 2.1, "tensor": [[2.3, 0, 0], [0, 2.3, 0], [0, 0, 1.71]]}, {"site": "Sn", "mean": 3.15, "tensor": [[3.17, 0, 0], [0, 3.17, 0], [0, 0, 3.1]]}, {"site": "S", "mean": -1.72, "tensor": [[-1.81, -0.74, -0.07], [-0.74, -1.81, -0.07], [0.23, 0.23, -1.55]]}], "infrared_active_frequencies_cm-1": [75, 96, 102, 152, 158, 234, 286, 290, 329, 349], "permittivity_that_each_adds": [0.12, 0.0, 0.01, 0.04, 0.01, 1.15, 0.38, 0.42, 0.41, 0.09], "other_optical_frequencies_cm-1": [83, 281, 299, 300, 317], "highest_polar_longitudinal_frequency_cm-1": 356}, "measured": ["Measured on ZnCu2SnS4 (I-4): electronic permittivity 7.2 (room-temperature ellipsometry).", "Measured on Cu2ZnSnS4 (I-4): electronic permittivity 6.95 (Sellmeier extrapolation to infinite wavelength, spectroscopic ellipsometry).", "Measured on ZnCu2SnS4 (I-4): highest zone-centre phonon 352 cm⁻¹ (single crystal, polarised Raman scattering).", "Measured on Cu2ZnSnS4 (I-4): refractive index 2.817 (at 590.4 nm, 300 K, spectroscopic ellipsometry).", "Measured on Cu2ZnSnS4 (I-4): refractive index 2.715 (at 400 nm, 300 K, spectroscopic ellipsometry)."], "structure": {"cell": {"a": 5.404, "c": 10.857}, "sites": [["Cu", "4d", 0, 0.5, 0.25], ["Zn", "2a", 0, 0, 0], ["Sn", "2b", 0, 0, 0.5], ["S", "8i", 0.2425, 0.2425, 0.1328]], "relaxed_in": "r²SCAN", "starting_structure": "a calculated one from the Materials Project"}, "ground_state": {"method": "r²SCAN", "program": "dft", "energy_above_hull_meV_per_atom": 5, "magnetic_order": "none"}, "notes_on_the_results": {"notes": ["Of the 2.62 that the ions add to the mean permittivity, 1.15 comes from the vibration at 234 cm⁻¹ (kinetic energy 73% S and 21% Cu), 0.42 from that at 290 cm⁻¹ (64% S, 25% Zn and 10% Sn) and 0.41 from that at 329 cm⁻¹ (83% S and 17% Sn). The lowest vibration that adds 0.1 or more is at 75 cm⁻¹ (48% Cu, 20% Sn, 17% Zn and 15% S), and adds 0.12. The polar vibrations' mean frequency, weighted by what each adds and taken over inverse squares, is 210 cm⁻¹.", "The lowest optical vibration's kinetic energy is 48% Cu, 20% Sn, 17% Zn and 15% S, and the highest one's 86% S and 13% Sn.", "Spin–orbit coupling may invert the bands, and these values, which leave it out, could then be far off."]}, "run_times": {"this_property": ["r²SCAN DFPT Γ-point phonons, permittivity and Born charges with their ground state (8 atoms, 245 k-points): 13 min on 16 vCPUs (AMD EPYC).", "r²SCAN DFPT permittivity and Born charges with their ground state (8 atoms, 972 k-points, 8,064-point k-mesh for the field's response in a reduced basis): 7.3 min on 32 vCPUs (AMD EPYC).", "Together these used 7.4 vCPU-hours."]}}